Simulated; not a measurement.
{"formula": "Ba3Sc2PuO9", "space_group": "P-3m1", "property": "magnetic ground state among collinear orders", "method": {"name": "r²SCAN+U (U = 1 eV on Pu)", "program": "dft", "known_error": "Our tests don't give its error for the magnetic order of a compound of Np or Pu, and it can choose the wrong order, or give one to a crystal that really has none."}, "notes": ["The moments are spins alone, and a site's is that within a sphere whose radius is about 0.4 of its atom's shortest bond.", "A label such as O2 counts that element's sites, in the structure's order.", "The values with spin–orbit coupling rest on a further run, with no atom moved and the spins started along c. All the others leave it out. A small change in an actinide's spin doesn't show that the coupling matters little.", "The moments on plutonium are the spins alone, without the orbital moment, which opposes the spin and is usually as large or larger. The real moments on plutonium, and their order, may be quite different, or they may vanish.", "With spin–orbit coupling a gap in r²SCAN+U is usually too narrow, so it needn't be nearer the real one than the gap without."], "caution": "Some of these results are doubtful; see the notes after them.", "values": {"magnetic_order": "ferromagnetic", "kind_of_order_is_decided_in_this_method": false, "net_moment_μB_per_formula_unit": 2.0, "magnetisation_T": 0.11, "site_moments_μB": {"Pu": 2.1, "O2": -0.08}, "with_spin_orbit": {"sizes_of_spin_moments_μB": {"Pu": 1.96}, "net_spin_moment_μB_per_formula_unit": 1.94}, "without_it_on_the_same_k_points": {"sizes_of_spin_moments_μB": {"Pu": 2.1}, "net_spin_moment_μB_per_formula_unit": 2.0}, "list_of_orders": [{"order": "spins opposed in none of the Pu–Pu pairs at 5.92 Å and all at 7.32 Å", "energy_meV_per_magnetic_atom": -0.1}, {"order": "parallel spins", "energy_meV_per_magnetic_atom": 0}, {"order": "spins opposed in 2/3 of the Pu–Pu pairs at 5.92 Å and half at 7.32 Å", "energy_meV_per_magnetic_atom": 1.1}, {"order": "spins opposed in 2/3 of the Pu–Pu pairs at 5.92 Å and all at 7.32 Å", "energy_meV_per_magnetic_atom": 1.1}]}, "structure": {"cell": {"a": 5.917, "c": 7.321}, "sites": [["Ba", "1a", 0, 0, 0], ["Ba", "2d", "1/3", "2/3", 0.3176], ["Sc", "2d", "1/3", "2/3", 0.8489], ["Pu", "1b", 0, 0, 0.5], ["O", "3e", 0.5, 0, 0], ["O", "6i", 0.1638, 0.8362, 0.6638]], "relaxed_in": "r²SCAN+U (U = 1 eV on Pu)", "starting_structure": "a calculated one from the Alexandria database"}, "ground_state": {"method": "r²SCAN+U", "program": "dft", "energy_above_hull_meV_per_atom": 0}, "notes_on_the_results": {"notes": ["By their coarse meshes of k-points, the list's energies can be several meV off.", "The magnetic order is undecided, since the lowest states are too close to rank with confidence. One of them has opposed spins and no net moment, and the values are for another.", "No state is clearly lower than this one, of those found from six collinear starts. The list's distances and energies, per Pu, are from rougher runs with fewer k-points, on the structure relaxed from parallel spins. With the full k-points, and relaxed only where that promised a gain, the best other state lies 0.1 meV per Pu lower. That is so slight that parallel spins are shown by convention. In the rougher runs, an opposed order at +1.3 meV per Pu has a gap in r²SCAN+U that is 0.18 eV wider than parallel spins'. The list leaves out further states, from +1.3 up.", "The electrons with a U may settle in several states, and this is the lowest that a search found in this cell."]}}